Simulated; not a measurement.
{"formula": "Mg3(BO3)(OH)3", "space_group": "P6_3/m", "property": "lattice thermal conductivity", "of": {"temperature_K": 300}, "method": {"name": "the phonons' Boltzmann equation with three-phonon, four-phonon and isotope scattering, and wave-like tunnelling between branches, on forces from r²SCAN", "program": "The DFT code, phono3py 4.13 and FourPhonon 1.3, with our own scripts for the force constants", "known_error": "In our tests near 300 K, some in PBEsol, crystals that were too anharmonic for this method or had imaginary modes came out at 0.3 to 4 times the measured value."}, "notes": ["The crystal is taken as perfectly ordered, and any mixing of its elements on one kind of site, as in a solid solution, would usually lower the conductivity, and greatly if their masses differ widely.", "An element's sites are numbered in the order in which the structure lists them.", "Wavevectors q are in the reciprocal axes of the conventional cell.", "The remaining notes are on the crystal's structure and ground state.", "The gap in r²SCAN is typically 20 to 30% too narrow, by our tests."], "caution": "Some of these results are doubtful; see the notes after them.", "structure": {"cell": {"a": 9.013, "c": 3.15}, "sites": [["Mg", "6h", 0.3767, 0.0336, 0.25], ["H", "6h", 0.1712, 0.1667, 0.25], ["B", "2c", "1/3", "2/3", 0.25], ["O", "6h", 0.1572, 0.6013, 0.25], ["O", "6h", 0.292, 0.2064, 0.25]], "relaxed_in": "r²SCAN", "starting_structure": "a calculated one from the Materials Project"}, "values": {"conductivity_W_per_m_K": null}, "ground_state": {"method": "r²SCAN", "program": "dft", "energy_above_hull_meV_per_atom": 11, "magnetic_order": "none"}, "notes_on_the_results": {"notes": ["The conductivity isn't settled, since the calculation gives its phonons a mean width of 15.0% of their frequencies, which is too wide for the method, whose limit is 8%. That width may be the method's error, since the crystal has stiff bonds, with phonons up to 3801 cm⁻¹, and where such bonds swing, as in a molecular ion, this method can overstate four-phonon scattering. Without four-phonon scattering, whose calculated rates are unsure once they are so high, the mean width would be 1.6%. The fitted force constants give no imaginary phonon.", "The solution itself came to 4.28 W/(m K), as a mean over directions. That and the figures below may be far off, and count as no values. In our tests, crystals that were too anharmonic mostly came out at 0.4 to 0.9 times their measured conductivities, but CuI at 4 times. The force constants were fitted to the forces in 54 randomly displaced supercells, with Born charges found by perturbation theory with r²SCAN.", "By direction, the solution came to 3.89 W/(m K) in the plane of a and b, and 5.06 along c. These values by direction aren't settled, since the mesh of phonons is too coarse for them.", "The heat capacity is 2.97 MJ/(m³ K). In displacements as large as classical thermal motion's, the cubic forces are 16% of the harmonic ones. The strongest bonds set that figure, which says little of a loosely held atom. Over all the modes, most of which carry little heat, the phonons' widths are on average 15.0% of their frequencies, and would be 1.6% without four-phonon scattering. Four-phonon collisions make 43% of the scattering of those that carry the heat.", "Half of the heat is carried by phonons below 94 cm⁻¹, and nine tenths below 214, in a spectrum that reaches 3801 and whose widest gap runs from 1335 to 3792. Half is carried by free paths of over 15 nm, in modes that hold 0.60% of the heat capacity. Half is carried by phonons that are faster than 4.6 km/s, and half by those that live longer than 3.0 ps. These medians follow whichever modes still carry the heat, so more scattering can raise them.", "By frequency, in steps of 50 cm⁻¹ from zero, the shares of the heat are 11, 41, 20, 16, 5 and 3%, with 4% above 300. By branch, counted from the lowest at each wavevector, the first 6 carry 16, 24, 28, 6, 5 and 8%, and the other 72 together 13%.", "These are the 8 modes with the largest shares of the heat on this mesh of 275 wavevectors, each with its number of equivalent wavevectors, its frequency, speed and lifetime, and their joint share: branch 3 at q = (1/5, 0, 0), ×6, 79 cm⁻¹, 9.0 km/s, 8.6 ps, 14.4%; branch 2 at q = (1/5, 0, 1/11), ×12, 68 cm⁻¹, 5.1 km/s, 6.9 ps, 7.3%; branch 2 at q = (1/5, 0, 0), ×6, 45 cm⁻¹, 4.7 km/s, 13 ps, 5.9%; branch 3 at q = (1/5, 0, 1/11), ×12, 102 cm⁻¹, 7.4 km/s, 2.1 ps, 4.6%; branch 3 at q = (0, 0, 1/11), ×2, 78 cm⁻¹, 8.0 km/s, 6.8 ps, 3.9%; branch 1 at q = (1/5, 0, 0), ×6, 35 cm⁻¹, 4.1 km/s, 10.0 ps, 3.5%; branch 1 at q = (1/5, 0, 1/11), ×12, 60 cm⁻¹, 4.5 km/s, 4.0 ps, 3.3%; branch 1 at q = (1/5, 1/5, 1/11), ×12, 86 cm⁻¹, 4.7 km/s, 3.3 ps, 2.3%. The modes nearest Γ also stand for the longer waves that the mesh misses, so their shares, and those of the lowest frequencies, depend on the mesh. The four-phonon rates are sampled at random, so the lifetime and share of a mode that is scattered mostly that way can be far off.", "It would be 100% higher without four-phonon scattering, 1% higher with one isotope of each element, and the same by relaxation times. The rise without four-phonon scattering is more than those collisions' share suggests, partly since it rests on modes with little other scattering, which are sampled coarsely. Tunnelling between modes gives 25% of it, or 1.1 W/(m K), which is left out of the shares of the heat above. Our own correction for the longest sound waves, which phono3py's mesh samples poorly, gives 14% of the conductivity. In grains of 100 nm, whose walls scatter every phonon, it is 3.60 W/(m K), or 84% as much. That includes 1.1 W/(m K) of tunnelling, which was calculated again with the walls' scattering added to the modes' widths. Of the heat in those grains, tunnelling aside, half is carried below 112 cm⁻¹ and nine tenths below 233, and the lowest three branches carry 62%. Tunnelling isn't calculated again for the mean values without four-phonon scattering and with one isotope of each element, but is held at 1.1 W/(m K).", "By the fitted force constants, the lowest optical mode at Γ is 144 cm⁻¹, moving the atoms mostly along c, with 52% of its kinetic energy on O (39% on O1 and 13% on O2) and 47% on Mg; and the lowest mode of the waves that double the cell, at M, is 77 cm⁻¹, moving the atoms mostly perpendicular to c, with 54% of its kinetic energy on O (28% on O2 and 26% on O1) and 39% on Mg. A mode can be low because its atoms are heavy, so these shares needn't show which atom is held most loosely.", "At 300 K its phonons are strongly damped. Heat then also shifts their frequencies, which is left out, and can change the value by a third or more. The widths and the four-phonon share may be too high, and the conductivity too low, since the crystal has stiff bonds, with phonons up to 3801 cm⁻¹, and where such bonds swing, as in a molecular ion, this method can overstate four-phonon scattering. Hydrogen's zero-point motion is large, and its effect on the force constants is left out. In our test, r²SCAN gave LiH 1.5 times its measured conductivity, and NaH 3 times a pressed pellet's.", "A separate calculation of its harmonic spectrum, by frozen waves, found no imaginary mode at its own wavevectors."]}, "run_times": {"this_property": ["Drawing of randomly displaced supercells: 2 s on 4 vCPUs (AMD EPYC).", "r²SCAN single point, 58 runs: from 7 s (104 atoms, 4 k-points) to 33 s (130 atoms, 2×2×2 k-mesh) on 16 vCPUs, summing to 11 min.", "r²SCAN DFPT permittivity and Born charges with their ground state (26 atoms, 63 k-points, further k-points of its own for the field's response): 13 s on 16 vCPUs (AMD EPYC).", "phono3py and FourPhonon, phonon Boltzmann transport with three-phonon scattering and randomly sampled four-phonon processes, after a fit of force constants to given forces (26 atoms, 275 three-phonon q-points): 5.2 min on 16 vCPUs (AMD EPYC).", "Together these used 4.3 vCPU-hours."]}}